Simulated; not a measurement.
{"formula": "BaCoNpO6", "space_group": "P312", "property": "orbital make-up of the electronic states", "method": {"name": "r²SCAN+U (U = 2.3 eV on Co and 1 eV on Np), with Löwdin's projections of the states", "program": "dft", "known_error": "We haven't tested it with a U on an f shell, and without a U another choice of orbitals often changes a share by 10 to 60% of itself, and typically moves a centre by 0.1 eV, or by 0.3 for an early metal's d and 0.7 for a metal's p."}, "notes": ["The DFT code projects the states on free atoms' orbitals, made orthogonal by Löwdin's method, and our own script averages over energy, so counts and shares are approximate.", "A shell's centre is the mean energy of the middle 80% of its filled states, over all its element's atoms, and its marks are the means around their 10% and 90% points. Its count includes its share of the bonds, so a formally empty shell has one too.", "What a shell has below the lowest energy that is counted, as in the 2s bands of N, O and F, is left out, so its count can be short.", "Energies are from the valence-band top, and states are counted down to −12 eV, or −17 for Ba 5p. A shell may have gaps between its marks, so its centre is a mean and needn't be a level. Weight in a distant band can pull a mark far out, and the centre too.", "The U lowers the filled states of the shell that it acts on and raises the empty ones, so these figures depend on its size.", "In reality the 5f states of Np are much changed by spin–orbit coupling and by correlation, which are left out, so their figures are only a rough guide.", "The shares of the highest filled and the lowest empty state are means over any states that are degenerate with them. Those within 0.3 eV can differ, since a flatter band nearby can outweigh that state.", "The rest of the states lies in shells that aren't named, such as most elements' outer s, or in no orbital, as between the atoms. Most metals' empty p shells aren't projected on, so their neighbours' counts and shares take in part of that weight.", "The empty d shell of Ba is projected on for the shares, and not for the counts.", "The d shells of Ba and Np are wide enough to take in part of the neighbours' states, so their weight in the filled states can be too high.", "These states are calculated without spin–orbit coupling, which would split Ba 5p.", "The remaining notes are on the crystal's structure and ground state.", "With spin–orbit coupling a gap in r²SCAN+U is usually too narrow, so it needn't be nearer the real one than the gap without."], "structure": {"cell": {"a": 5.183, "c": 5.889}, "sites": [["Ba", "1a", 0, 0, 0], ["Co", "1d", "1/3", "2/3", 0.5], ["Np", "1f", "2/3", "1/3", 0.5], ["O", "6l", 0.0136, 0.3796, 0.6859]], "relaxed_in": "r²SCAN+U (U = 2.3 eV on Co and 1 eV on Np)", "starting_structure": "a calculated one from the Alexandria database"}, "values": {"filled_shells": {"Ba 5p": {"electrons_per_atom": 5.9, "centre_eV": -10.68, "lower_mark_eV": -10.8, "upper_mark_eV": -9.6}, "Co 3d": {"electrons_per_atom": 7.1, "centre_eV": -2.28, "lower_mark_eV": -4.5, "upper_mark_eV": -0.3}, "Np 6d": {"electrons_per_atom": 1.7, "centre_eV": -4.04, "lower_mark_eV": -5.1, "upper_mark_eV": -1.9}, "Np 5f": {"electrons_per_atom": 3.5, "centre_eV": -2.35, "lower_mark_eV": -4.1, "upper_mark_eV": -0.7}, "O 2p": {"electrons_per_atom": 4.7, "centre_eV": -2.79, "lower_mark_eV": -4.7, "upper_mark_eV": -0.7}}, "shares_within_0.3_eV_of_the_valence_band_top_percent": {"O 2p": 55, "Co 3d": 33, "Np 5f": 5, "Ba 5d": 2, "the rest": 4}, "shares_within_0.3_eV_of_the_conduction_band_bottom_percent": {"Np 5f": 96, "O 2p": 3}, "shares_of_the_highest_filled_state_percent": {"O 2p": 57, "Co 3d": 34, "Np 5f": 3, "Ba 5d": 2, "the rest": 5}, "shares_of_the_lowest_empty_state_percent": {"Np 5f": 98, "O 2p": 1, "Ba 5d": 1}}, "ground_state": {"method": "r²SCAN+U", "program": "dft", "energy_above_hull_meV_per_atom": 150, "magnetic_order": "none"}, "notes_on_the_results": {"notes": ["The highest energy at which Ba 5p holds most of the states is −10.42 eV, and the next band begins 5.10 eV above that."]}, "run_times": {"this_property": ["r²SCAN+U single point with density of states, 2 runs (9 atoms, 180 k-points, 1,690-point k-mesh for the density of states): 22 to 39 s each on 16 vCPUs.", "Of these, the runs added for the analysis of the shells (methods run: r²SCAN+U) used 10 vCPU-minutes.", "Of these, the runs added for the analysis of the band edges (methods run: r²SCAN+U) used 5.9 vCPU-minutes.", "A calculation may also rest on runs that weren't added for it."]}}